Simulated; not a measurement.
{"formula": "In3AlSb4", "space_group": "I-42m", "property": "vacancy", "of": {"defect": "Al vacancy", "charge": 0}, "method": {"name": "r²SCAN+rVV10 supercell, relaxed in a fixed cell", "program": "dft", "known_error": "In 25 pure metals the vacancy's energy was 0.3 eV from the measured one on average and up to 1.1 eV off, and five vacancies other than O's in compounds with a gap were 0.2 to 1.1 eV too low; no alloy or metallic compound was checked, and of magnetic compounds only two oxides, whose O vacancies were 0.3 and 0.9 eV too high."}, "notes": ["It is in a supercell of 64 atoms that repeats every 12.8 Å.", "In the compound the chemical potential of Al is at most its element's, and wherever it is lower, the vacancy costs less by as much.", "The search can miss a lower form, in which a neighbouring anion moves into the empty site. Our studies of charges, which also began from that form, put 8 of 47 such vacancies 0.3 to 1.2 eV lower when neutral.", "This functional tends to spread holes that may really be localised, with a distortion and a deep level, and no starting structure was made to localise a single one.", "Only the neutral defect was calculated, though in a crystal with a gap a charged one may cost less.", "The values leave out spin–orbit coupling.", "The remaining notes are on the crystal's structure and ground state.", "Without spin–orbit coupling, a narrow gap in r²SCAN+rVV10 of a compound of Sb, Te, Hg or Tl can be too wide as well as too narrow.", "With spin–orbit coupling a gap in r²SCAN+rVV10 is usually too narrow, so it needn't be nearer the real one than the gap without."], "caution": "Some of these results are doubtful; see the notes after them.", "values": {"formation_energy_with_its_atom_put_in_its_element_eV": 2.54, "the_same_with_no_atom_moved_eV": 3.2, "element_as": "fcc Al (space group Fm-3m)", "change_of_net_moment_muB": null}, "structure": {"cell": {"a": 6.425, "c": 12.845}, "sites": [["In", "2a", 0, 0, 0], ["In", "4d", 0, 0.5, 0.25], ["Al", "2b", 0, 0, 0.5], ["Sb", "8i", 0.2395, 0.2395, 0.3792]], "relaxed_in": "r²SCAN+rVV10", "starting_structure": "a guess, made by putting other elements into another crystal's structure, and relaxing or resizing it with learned potentials"}, "ground_state": {"method": "r²SCAN+rVV10", "program": "dft", "energy_above_hull_meV_per_atom": 1, "magnetic_order": "none"}, "notes_on_the_results": {"notes": ["The energy with no atom moved is rough, since it adds the gain by relaxing as found on the relaxation's coarser k-points.", "Relaxing moves the nearest atoms: 4 Sb by 0.36 Å inwards.", "It has no moment in this cell, where both spins share an odd number of electrons equally, though a lone vacancy would have at least one unpaired. The crystal's gap in r²SCAN+rVV10 is 0.59 eV, and the vacancy leaves 3.0 holes in the valence band or near it. Electrons or holes crowd the band of so small a cell, and an estimate of that, 0.03 eV, has been taken off the energy.", "The final run's finer k-points raised the vacancy's energy by 0.11 eV, which is included. A learned potential (PET-OMat) gave DFT its first guess, and found no other low minimum by pushing the atoms around this vacancy. From the undistorted crystal, DFT reached the same energy. Two further starting structures for DFT had a new bond between two of the vacancy's anions. Those gave no clearly lower form."]}, "run_times": {"this_property": ["The learned potential PET-OMat, relaxations of a supercell with a vacancy (63 atoms, 1 defect position): 25 s on 16 vCPUs (Intel Xeon).", "r²SCAN+rVV10 relaxation in a fixed cell, 5 runs (9 k-points): from 51 s (63 atoms, 4 steps) to 1.8 min (63 atoms, 8 steps) on 16 vCPUs (AMD EPYC), summing to 6.7 min.", "r²SCAN+rVV10 single point, 10 runs (63 atoms): from 34 s (9 k-points) to 3.0 min (9 k-points, spin-polarised) on 16 vCPUs (AMD EPYC), summing to 15 min.", "r²SCAN+rVV10 single point, 2 runs (8 atoms): 12 s (72 k-points) and 16 s (128 k-points) on 4 vCPUs (AMD EPYC).", "Together these used 5.8 vCPU-hours.", "Its runs, timed or not, include those on the perfect crystal, but not any shared ones behind its element's energy."]}}